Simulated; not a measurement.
{"title": "Solution and diffusion of He in amorphous WSi₂", "host": "amorphous WSi₂", "guest": "He", "method": "Plane-wave PAW DFT in VASP 6.6.1, as means over periodic cells of 100 to 120 atoms that learned potentials quenched. The learned potential PET-MAD-S 1.6 mapped the guest's sites and hops. r²SCAN chose among them, and relaxed the lowest site and the highest saddle. PBEsol and RPBE are single points on those structures, scaled to their own volumes of the host, and may themselves prefer others. The searches, relaxations and vibrations used 400 eV, the k-point (¼, ¼, ¼), Gaussian smearing of 0.15 eV and, for most elements, cheaper PAW files. The final single points used 500 eV, a shifted 2×2×2 mesh and smearing of 0.1 eV, extrapolated to none, with the files He_GW, Si, W_sv. Atoms were moved without spin. r²SCAN's final run was repeated from starting moments for the glass alone, and for another structure if that or a rough test of its own gained over 0.01 eV. The lower counts, and the other methods have no spin. r²SCAN favours moments, so a few μB in a cell needn't mean that the real glass is magnetic. The potential's own forces on the glass alone were subtracted from it, and we added weak springs against the glass's rearrangements, which it puts too low. Sites and tops were ranked by DFT's single points, less the potential's estimate of their further relaxation, and it also chose the steps of DFT's relaxations. The highest saddle was converged on DFT's forces, has a negative curvature along its mode, and was relaxed to both sides. The energies of the other sites and tops are r²SCAN's single points at structures that the potential relaxed, and so are too high, and can lie over the converged saddle. The chain's neighbours and jumps are all the potential's, and its sample of places is spread evenly over the potential's ranking.", "lab_check": "This sort of case hasn't been checked against measurements. For H in metallic glasses, the same calculation mostly gave barriers that were too high, by 30 to 80%, and too low a D.", "known_errors": "Six cells with H, O or F were repeated in r²SCAN in four ways: on a 3×3×3 mesh, at 600 eV with more exact PAW files, relaxed on the final settings, and in a second program (our DFT code). The activation energy of diffusion moved by at most 0.08 eV or 6%, and the solution energy by at most 0.03 eV or 14% for H, and 0.11 eV or 3% for O and F. The search can err by more. A harder map, from another seed, changed neither energy in three cells with H. In six with O or F it left the solution energy alone, and changed the activation energy by −7 to +3%, or once by −13% through a fall of the glass's own. In three with Cl it moved the solution energy by −0.9 to +0.2 eV (up to 70%), and the activation energy by −8 to +39%. Relaxing four more sites in DFT gave a lower total energy in 2 of 12 cells with O or F, by 8 and 24% of the activation energy, perhaps through falls of the glass's own. No other guest had these tests. They came before a further search, with the guest in each host atom's place, which a cell names if it had it. Between the cells of one glass, the activation energy of diffusion has a standard deviation of about 15%. The solution energy's is 0.06 eV for H in alloys and 0.2 eV in nitrides and carbides (of a typical 0.4 eV), 0.2 to 0.3 eV for N, O and F (about 10%), 0.3 to 0.4 eV for B, C and Cl (35 to 50%), and 0.2, 0.45 and 0.7 eV for He, S and Ar (about 20%). Br's is 0.7 eV, as large as its typical value. A smaller difference between two hosts may be chance.", "the_host": {"cells": "3 periodic cells with no surface, chosen from four or five for a low energy and no strong Bragg peak, though so small a cell can be partly ordered or demixed. Learned potentials quenched them from the melt (NEP89, under 1 GPa, at about 2 and 10 K/ps). The learned PET-MAD-S 1.6 annealed each briefly and kept whichever of 580 or more local disturbances, swaps of unlike atoms among them, lowered it, and r²SCAN relaxed it to about zero stress, in our DFT code, which also gave its density and modulus. Such a glass can still settle further, and a deposited film can be more porous, less pure or crystalline.", "atoms_in_a_cell": {"Si": 72, "W": 36}, "density_g_cm3": 9.02, "rough_bulk_modulus_GPa": 180.0}, "definitions": "The guest is one added, neutral atom in a cell of fixed size. No atom is taken out, so a slow reaction with the film could end lower. Its solution energy is that of the lowest site found, over the glass and one atom's share of He gas, in the same method. The activation energy of permeation is that of the highest saddle on the lowest chain of hops found that repeats without end, in whichever direction is easiest, from the same zero, and can be negative. That of diffusion is the difference of the two. Both are for a dilute guest that has found the lowest site, with no pores, surfaces or other guests, and none of the three includes vibrations. A chain restores the glass once in each period, so any easier way that leaves it changed, as by trading places with its atoms, is missed. Sites at which the potential shows that the glass has had a fall of its own aren't used. Where DFT still finds that the glass's moves at the site or the saddle lower it without the guest, that energy counts from the lower glass. The guest's own damage can hide such a fall, and none is taken out of the total energies of the chain and the other places. Vibrations are the guest's own, harmonic, with the host held, and at the saddle the two highest count. All three can be real there, since the unstable mode also moves the host. A zero-point term is to be added to its energy. D can be off by several orders of magnitude, and by most when cold. It's the chain's mean squared jump times the quantum harmonic rate from the lowest site over the highest saddle, with no tunnelling, no other sites filled and no other saddles. Its mean over the cells is geometric. A partial volume comes from the rise in pressure and the host's rough bulk modulus, and so does the estimated change at a relaxed volume, which isn't included in any value. Neighbours are at most 15% farther than the nearest atom, or 28% once each distance is divided by the sum of the two covalent radii. atoms_near gives the x, y and z from the guest, in Å, of the atoms within 3.4 Å. Charges are Bader's.", "means_over_the_cells": {"solution_energy_eV": {"r²SCAN": 1.19, "PBEsol": 1.17, "RPBE": 1.31}, "activation_energy_of_permeation_eV": {"r²SCAN": 3.77, "PBEsol": 3.6, "RPBE": 3.78}, "activation_energy_of_diffusion_eV": {"r²SCAN": 2.58, "PBEsol": 2.43, "RPBE": 2.47}, "zero-point_terms_eV": {"r²SCAN": {"solution_energy": 0.08, "activation_energy_of_permeation": 0.08, "activation_energy_of_diffusion": 0.0}}, "log10_of_D_in_m²_per_s": {"25 °C": {"r²SCAN": -50.2, "PBEsol": -47.8, "RPBE": -48.4, "spread": 2.5}, "100 °C": {"r²SCAN": -41.4, "PBEsol": -39.5, "RPBE": -40.0, "spread": 2.0}, "400 °C": {"r²SCAN": -25.9, "PBEsol": -24.8, "RPBE": -25.1, "spread": 1.1}}, "log10_of_the_ideal_gas's_pressure_in_bar_that_half_fills_the_lowest_site": {"25 °C": {"r²SCAN": 26.9, "PBEsol": 26.5, "RPBE": 28.9, "spread": 2.4}, "100 °C": {"r²SCAN": 22.7, "PBEsol": 22.4, "RPBE": 24.3, "spread": 1.9}, "400 °C": {"r²SCAN": 15.3, "PBEsol": 15.1, "RPBE": 16.2, "spread": 1.1}}}, "methods_agree_on_the_sign_of": {"solution_energy": true, "activation_energy_of_permeation": true}, "methods'_spread_as_a_%_of_the_activation_energy_of_diffusion": 6, "by_cell": {"cell 1": {"search": "On the potential, 220 starts, 100 shakes of the lower sites and 670 rough paths gave sites at 77 places over 1 Å apart, and 78 saddles. No saddles were found to join 33 of the paths that were refined, which count by their highest points. In its further search for the lowest site, 540 starts had the guest in a host atom's place, and that atom in a hole beside it.", "solution_energy_eV": {"r²SCAN": 1.27, "PBEsol": 1.24, "RPBE": 1.38}, "activation_energy_of_permeation_eV": {"r²SCAN": 3.92, "PBEsol": 3.72, "RPBE": 3.91}, "activation_energy_of_diffusion_eV": {"r²SCAN": 2.65, "PBEsol": 2.48, "RPBE": 2.52}, "r²SCAN": {"lowest_site": {"neighbours_Å": "Si 2.41, Si 2.53, Si 2.55, Si 2.69, Si 2.70, Si 2.71, W 2.95, W 3.05, W 3.32, W 3.44, W 3.50", "charge_e": -0.09, "cell's_moment_μB": {"with_the_guest": 0.0, "glass_alone": 0.0}, "wavenumbers_per_cm": "425, 461, 552", "partial_volume_Å³": 6.5, "estimated_change_at_a_relaxed_volume_eV": -0.02, "host's_largest_move_Å": "W 3.20", "without_the_guest": "the glass relaxes to another state, at +0.19 eV on the searches' settings", "atoms_near": "Si 2.09 0.83 -0.87; Si -1.41 -1.88 0.93; Si 0.29 2.49 -0.45; Si 1.85 -1.92 0.36; Si 1.46 0.27 2.25; Si -2.69 -0.23 -0.23; Si -0.90 0.52 2.59; Si -1.31 0.37 -2.45; Si 0.84 -0.93 -2.60; W -1.43 -1.95 -1.70; W -2.13 2.03 0.81; W 0.43 -2.09 2.55"}, "highest_saddle": {"neighbours_Å": "W 2.05, Si 2.21, Si 2.36", "charge_e": -0.12, "cell's_moment_μB": {"with_the_guest": 0.0, "glass_alone": 0.0}, "wavenumbers_per_cm": "278, 470, 609", "partial_volume_Å³": 6.8, "estimated_change_at_a_relaxed_volume_eV": -0.02, "host's_largest_move_Å": "Si 1.31", "without_the_guest": "the glass relaxes back", "atoms_near": "W -1.46 0.40 -1.39; Si 0.56 2.14 -0.01; Si -1.55 -1.78 -0.07; Si 1.26 -1.72 1.16; Si 1.07 -0.58 -2.23; Si -0.58 0.35 2.49; W 2.06 0.81 1.71; Si 2.89 -0.37 -0.35; W -1.03 -2.13 2.37; Si -3.28 0.69 0.38; W -1.90 2.78 -0.21"}, "total_energies_over_the_lowest_site's_on_the_searches'_settings_eV": {"an_even_sample_of_the_places": [["3 Si, 4 W", 1.08], ["3 Si, 6 W", 1.39], ["4 Si, 7 W", 1.71], ["1 W", 1.94], ["1 Si, 1 W", 2.52], ["1 W", 2.99], ["4 Si, 3 W", 2.49], ["2 Si, 1 W", 2.76], ["1 W", 3.35], ["1 Si, 1 W", 3.32]], "one_period_of_the_chain": [{"from": "1 W", "site_eV": 2.47, "jump_Å": 2.1, "through": "1 W", "converged_saddle_eV": 2.66}, {"from": "1 W", "site_eV": 1.69, "jump_Å": 0.9, "through": "1 Si, 1 W", "top_eV": 2.37}, {"from": "2 Si, 4 W", "site_eV": 2.3, "jump_Å": 2.0, "through": "3 Si, 4 W", "top_eV": 2.32}, {"from": "4 Si, 4 W", "site_eV": 1.12, "jump_Å": 1.3, "through": "6 Si, 5 W", "top_eV": 2.12}, {"from": "4 Si, 3 W", "site_eV": 1.7, "jump_Å": 2.1, "through": "3 Si, 3 W", "top_eV": 2.52}, {"from": "7 Si, 7 W", "site_eV": 0.92, "jump_Å": 1.3, "through": "7 Si, 6 W", "rough_path's_top_eV": 1.36}, {"from": "3 Si, 3 W", "site_eV": 1.08, "jump_Å": 0.5, "through": "5 Si, 6 W", "top_eV": 1.76}, {"from": "5 Si, 6 W", "site_eV": 1.72, "jump_Å": 1.9, "through": "2 Si, 4 W", "rough_path's_top_eV": 2.6}, {"from": "1 W", "site_eV": 2.19, "jump_Å": 0.4, "saddle": "none on the potential"}, {"from": "1 W", "site_eV": 1.91, "jump_Å": 1.0, "through": "1 W", "top_eV": 2.33}, {"from": "1 W", "site_eV": 1.78, "jump_Å": 2.7, "through": "4 Si, 4 W", "converged_saddle_eV": 2.62}, {"from": "1 W", "site_eV": 2.26, "jump_Å": 0.2, "through": "1 W", "top_eV": 2.27}, {"from": "1 W", "site_eV": 2.2, "jump_Å": 0.0, "through": "1 W", "top_eV": 2.35}, {"from": "1 W", "site_eV": 2.05, "jump_Å": 0.2, "through": "1 W", "top_eV": 2.14}, {"from": "1 W", "site_eV": 2.16, "jump_Å": 1.9, "through": "3 Si, 1 W", "rough_path's_top_eV": 1.74}, {"from": "3 Si, 6 W", "site_eV": 1.34, "jump_Å": 3.2, "through": "2 Si, 2 W", "top_eV": 2.27}, {"from": "5 Si, 7 W", "site_eV": 0.79, "jump_Å": 3.4, "through": "3 Si, 2 W", "top_eV": 2.23}, {"from": "3 Si, 6 W", "site_eV": 1.39, "jump_Å": 1.0, "through": "3 Si, 4 W", "top_eV": 2.59}, {"from": "2 Si, 4 W", "site_eV": 2.37, "jump_Å": 0.9, "through": "1 W", "rough_path's_top_eV": 2.43}]}}}, "cell 2": {"search": "On the potential, 220 starts, 100 shakes of the lower sites and 316 rough paths gave sites at 74 places over 1 Å apart, and 19 saddles. No saddles were found to join 4 of the paths that were refined, which count by their highest points. In its further search for the lowest site, 540 starts had the guest in a host atom's place, and that atom in a hole beside it.", "solution_energy_eV": {"r²SCAN": 1.27, "PBEsol": 1.18, "RPBE": 1.36}, "activation_energy_of_permeation_eV": {"r²SCAN": 3.85, "PBEsol": 3.82, "RPBE": 3.89}, "activation_energy_of_diffusion_eV": {"r²SCAN": 2.57, "PBEsol": 2.64, "RPBE": 2.54}, "r²SCAN": {"lowest_site": {"neighbours_Å": "Si 2.50, Si 2.50, Si 2.58, Si 2.59, Si 2.61, Si 2.62, Si 2.62, W 2.94, W 2.95, W 3.32, W 3.32, W 3.52", "charge_e": -0.09, "cell's_moment_μB": {"with_the_guest": 0.0, "glass_alone": 0.0}, "wavenumbers_per_cm": "360, 419, 607", "partial_volume_Å³": 4.1, "estimated_change_at_a_relaxed_volume_eV": -0.02, "host's_largest_move_Å": "Si 0.21", "without_the_guest": "the glass relaxes back", "atoms_near": "Si 0.88 -0.80 -2.20; Si 2.22 -1.15 -0.03; Si 1.01 1.77 -1.57; Si -1.62 1.77 0.97; Si 0.97 1.55 1.86; Si -2.21 -1.17 0.77; Si -0.14 -2.03 1.65; W -1.04 0.18 2.74; W -1.23 0.61 -2.61; Si -2.34 -1.33 -1.58; W 3.12 1.07 0.35; W 1.84 -0.95 2.59"}, "highest_saddle": {"neighbours_Å": "Si 1.68, Si 2.10, W 2.92", "charge_e": -0.15, "cell's_moment_μB": {"with_the_guest": 0.0, "glass_alone": 0.0}, "wavenumbers_per_cm": "227i, 430, 853", "partial_volume_Å³": 13.1, "estimated_change_at_a_relaxed_volume_eV": -0.09, "host's_largest_move_Å": "Si 0.60", "without_the_guest": "the glass relaxes back", "atoms_near": "Si -0.29 -1.60 -0.44; Si -0.59 1.92 0.64; Si 1.84 1.30 -0.25; Si 2.49 -1.07 0.16; Si 0.91 -0.43 -2.57; Si -2.33 0.42 -1.59; W -1.41 -1.41 2.14; Si 1.77 1.31 2.05; Si 0.10 2.64 -1.65; W -2.97 1.08 0.67; W -2.59 -1.91 -0.63; W 1.53 -2.60 -1.55; Si 1.26 -1.66 2.68"}, "total_energies_over_the_lowest_site's_on_the_searches'_settings_eV": {"an_even_sample_of_the_places": [["1 W", 1.12], ["1 W", 1.79], ["1 Si, 1 W", 2.47], ["6 Si, 5 W", 1.74], ["5 Si, 5 W", 1.51], ["1 W", 2.31], ["1 W", 2.38], ["2 W", 2.63], ["4 Si, 4 W", 2.76], ["2 Si, 1 W", 3.72]], "one_period_of_the_chain": [{"from": "2 Si, 1 W", "site_eV": 1.77, "jump_Å": 2.4, "through": "2 Si", "converged_saddle_eV": 2.66}, {"from": "5 Si, 3 W", "site_eV": 1.95, "jump_Å": 3.2, "through": "2 Si, 1 W", "top_eV": 2.7}, {"from": "5 Si, 4 W", "site_eV": 1.02, "jump_Å": 2.8, "through": "4 Si, 2 W", "rough_path's_top_eV": 1.86}, {"from": "5 Si, 4 W", "site_eV": 0.58, "jump_Å": 3.7, "through": "1 W", "top_eV": 2.28}, {"from": "7 Si, 5 W", "site_eV": 0.03, "jump_Å": 0.2, "through": "7 Si, 5 W", "top_eV": 0.23}, {"from": "7 Si, 5 W", "site_eV": 0.25, "jump_Å": 2.6, "through": "4 Si, 6 W", "top_eV": 1.83}, {"from": "5 Si, 5 W", "site_eV": 1.69, "jump_Å": 1.2, "through": "5 Si, 5 W", "top_eV": 1.59}, {"from": "1 W", "site_eV": 1.12, "jump_Å": 1.5, "through": "5 Si, 2 W", "top_eV": 1.8}]}}}, "cell 3": {"search": "On the potential, 220 starts, 100 shakes of the lower sites and 260 rough paths gave sites at 77 places over 1 Å apart, and 24 saddles. No saddles were found to join 13 of the paths that were refined, which count by their highest points. In its further search for the lowest site, 540 starts had the guest in a host atom's place, and that atom in a hole beside it.", "solution_energy_eV": {"r²SCAN": 1.03, "PBEsol": 1.08, "RPBE": 1.19}, "activation_energy_of_permeation_eV": {"r²SCAN": 3.54, "PBEsol": 3.26, "RPBE": 3.55}, "activation_energy_of_diffusion_eV": {"r²SCAN": 2.51, "PBEsol": 2.18, "RPBE": 2.36}, "r²SCAN": {"lowest_site": {"neighbours_Å": "Si 2.55, Si 2.64, Si 2.68, Si 2.69, Si 2.71, Si 2.73, Si 2.75, W 2.96, W 3.39, W 3.41, W 3.44, W 3.45, W 3.55, W 3.61, W 3.76", "charge_e": -0.07, "cell's_moment_μB": {"with_the_guest": 0.0, "glass_alone": 0.0}, "wavenumbers_per_cm": "330, 427, 455", "partial_volume_Å³": 5.6, "estimated_change_at_a_relaxed_volume_eV": -0.02, "host's_largest_move_Å": "Si 3.00", "without_the_guest": "the glass relaxes to another state, at +0.18 eV on the searches' settings", "atoms_near": "Si 2.45 -0.68 0.14; Si 1.27 2.24 -0.58; Si -0.73 -2.58 -0.02; Si -0.01 -0.47 -2.65; Si -1.93 1.38 1.31; Si 0.96 -1.14 2.29; Si -1.12 2.46 -0.51; W -2.69 -0.97 0.77; Si 1.40 -2.19 -1.51; Si -2.63 0.18 -1.55; W -1.00 -0.09 3.24"}, "highest_saddle": {"neighbours_Å": "W 1.81", "charge_e": -0.13, "cell's_moment_μB": {"with_the_guest": 0.0, "glass_alone": 0.0}, "wavenumbers_per_cm": "271, 627, 838", "partial_volume_Å³": 7.0, "estimated_change_at_a_relaxed_volume_eV": -0.03, "host's_largest_move_Å": "W 0.31", "without_the_guest": "the glass relaxes back", "atoms_near": "W 0.69 -1.60 0.49; Si -1.72 -0.12 1.42; W -1.66 1.41 -0.96; W 1.24 0.42 -2.03; Si 0.58 2.39 -0.31; Si 2.58 0.71 0.06; Si 0.46 -0.10 2.64; Si 0.20 -1.91 -2.17; W -0.76 2.17 1.95; Si -1.84 -2.42 0.38"}, "total_energies_over_the_lowest_site's_on_the_searches'_settings_eV": {"an_even_sample_of_the_places": [["5 Si, 5 W", 1.2], ["5 Si, 3 W", 1.65], ["1 W", 2.27], ["2 Si, 1 W", 2.42], ["6 Si, 3 W", 1.85], ["1 W", 3.02], ["1 W", 3.24], ["2 Si, 2 W", 2.76], ["1 Si, 1 W", 3.73], ["1 W", 4.13]], "one_period_of_the_chain": [{"from": "1 W", "site_eV": 1.76, "jump_Å": 2.7, "through": "3 W", "converged_saddle_eV": 2.69}, {"from": "1 W", "site_eV": 2.63, "jump_Å": 0.5, "through": "1 W", "top_eV": 2.66}, {"from": "1 W", "site_eV": 2.6, "jump_Å": 1.2, "through": "3 Si, 4 W", "top_eV": 2.37}, {"from": "1 W", "site_eV": 2.27, "jump_Å": 2.1, "through": "6 Si, 5 W", "top_eV": 2.65}, {"from": "6 Si, 5 W", "site_eV": 2.81, "jump_Å": 1.8, "saddle": "none on the potential"}, {"from": "5 Si, 2 W", "site_eV": 1.36, "jump_Å": 2.4, "through": "4 Si, 5 W", "rough_path's_top_eV": 2.09}, {"from": "3 Si, 4 W", "site_eV": 2.15, "jump_Å": 0.2, "saddle": "none on the potential"}, {"from": "4 Si, 5 W", "site_eV": 1.99, "jump_Å": 2.8, "through": "5 Si, 5 W", "rough_path's_top_eV": 2.16}, {"from": "6 Si, 3 W", "site_eV": 1.21, "jump_Å": 2.3, "saddle": "none on the potential"}, {"from": "1 Si, 1 W", "site_eV": 2.22, "jump_Å": 1.4, "through": "5 Si, 4 W", "top_eV": 2.09}, {"from": "5 Si, 5 W", "site_eV": 1.9, "jump_Å": 3.5, "through": "3 Si, 1 W", "top_eV": 2.42}]}}}}, "doubts": ["Some of these results are doubtful; see the notes after them."], "notes_on_the_results": {"doubts": ["In cell 1, at the lowest site one of the host's W atoms has moved 3.2 Å, to another place. The search can miss lower sites of that sort, and the way to this one wasn't calculated.", "In cell 3, at the lowest site one of the host's Si atoms has moved 3.0 Å, to another place. The search can miss lower sites of that sort, and the way to this one wasn't calculated."]}, "run_times": ["r²SCAN relaxation of the glass alone, in VASP, 3 runs (108 atoms): 254 to 486 s each on 16 vCPUs (AMD EPYC).", "a map of the guest's sites and hops on the learned potential PET-MAD-S 1.6, 3 runs (109 atoms): 3,337 to 9,420 s each on 32 vCPUs (AMD EPYC, Intel Xeon).", "r²SCAN single points, relaxations and vibrations at the guest's sites, in VASP, 6 runs (109 atoms): 386 to 2,116 s each on 32 vCPUs (AMD EPYC, Intel Xeon).", "final r²SCAN single point without spin, in VASP, 11 runs (108 to 109 atoms): 616 to 1,028 s each on 32 vCPUs (AMD EPYC, Intel Xeon).", "final r²SCAN single point with spin, in VASP, 3 runs (108 atoms): 1,522 to 1,718 s each on 32 vCPUs (AMD EPYC, Intel Xeon).", "r²SCAN single points with and without spin, in VASP, 8 runs (109 atoms): 363 to 1,212 s each on 16 vCPUs (AMD EPYC, Intel Xeon).", "final PBEsol single point without spin, in VASP, 11 runs (108 to 109 atoms): 243 to 415 s each on 32 vCPUs (AMD EPYC, Intel Xeon).", "final RPBE single point without spin, in VASP, 11 runs (108 to 109 atoms): 328 to 824 s each on 32 vCPUs (AMD EPYC, Intel Xeon).", "r²SCAN relaxation of the glass with its guest taken out, in VASP, 11 runs (108 atoms): 237 to 1,231 s each on 16 vCPUs (AMD EPYC, Intel Xeon).", "r²SCAN single points, saddles and vibrations along the guest's chains of hops, in VASP, 3 runs (109 atoms): 1,803 to 5,641 s each on 32 vCPUs (AMD EPYC).", "the guest in the host's atoms' places, on the learned potential PET-MAD-S 1.6, 3 runs (109 atoms): 873 to 946 s each on 32 vCPUs (AMD EPYC).", "r²SCAN single points of the guest's gas or crystal, in VASP (1 atoms): 38 s on 16 vCPUs (Intel Xeon).", "PBEsol single points of the guest's gas or crystal, in VASP (1 atoms): 30 s on 16 vCPUs (AMD EPYC).", "RPBE single points of the guest's gas or crystal, in VASP (1 atoms): 28 s on 16 vCPUs (AMD EPYC)."]}